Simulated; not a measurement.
{"formula": "CoTeSe2", "space_group": "C2/m", "property": "magnetic ground state among collinear orders", "method": {"name": "r²SCAN", "program": "dft", "known_error": "On metals of V to Ni other than oxides and halides in our tests, it told rightly whether a magnet has a net moment or is an antiferromagnet in 82 of 96, made strong magnets' net moments 14% too large on average, and gave moments to 13 of 22 that have no magnetic order. Its competing phases and elements may have used any of our builds. Put on one zero, their energies agreed within 0.13 meV per atom in nine of ten, but about one magnetic run in fifty ended in another state."}, "notes": ["The values leave out spin–orbit coupling."], "structure": {"cell": {"a": 6.164, "b": 3.584, "c": 8.247, "beta": 105.13}, "sites": [["Co", "2a", 0, 0, 0], ["Te", "2d", 0, 0.5, 0.5], ["Se", "4i", 0.3863, 0, 0.1505]], "relaxed_in": "r²SCAN", "starting_structure": "a calculated one from the Alexandria database"}, "values": {"magnetic_order": "none", "kind_of_order_is_decided_in_this_method": true, "net_moment_μB_per_formula_unit": 0.0}, "ground_state": {"method": "r²SCAN", "program": "dft", "energy_above_hull_meV_per_atom": 100}, "notes_on_the_results": {"notes": ["No lower state came from starting with parallel or opposed spins. The first, coarse run had moments, which died in the relaxation."]}}